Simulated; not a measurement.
{"formula": "SmNiSi2", "space_group": "Cmcm", "property": "Bader charges", "method": {"name": "r²SCAN, with Bader's analysis of the density", "program": "our DFT code", "known_error": "In our tests on ten compounds of lanthanides with 4f in the core, our DFT code's charge on the lanthanide was 0.03 to 0.08 e higher than VASP's, and no other element's differed by more."}, "notes": ["Sites are numbered by element in the order of the structure's list, and are given only where an element's atoms differ by 0.05 e or more.", "A Bader charge is not an oxidation state: in a salt it's usually smaller, and in an alloy it also counts how the atoms share the space.", "Our own script averages the atoms' charges, and gives any maximum of the density on a bond between two like atoms of a non-metal or metalloid to those atoms.", "Electrons between the atoms, as in an electride, count as an atom's unless the density has a maximum there.", "The remaining notes are on the crystal's structure and ground state.", "Sm is calculated as trivalent, with its 4f electrons held in the core, so their moment and levels are left out. Its PAW file is pslibrary's, regenerated with an added f projector that was set by agreement with VASP."], "structure": {"cell": {"a": 4.077, "b": 16.348, "c": 4.01}, "sites": [["Sm", "4c", 0, 0.1068, 0.25], ["Ni", "4c", 0, 0.3197, 0.25], ["Si", "4c", 0, 0.4592, 0.25], ["Si", "4c", 0, 0.7501, 0.25]], "relaxed_in": "r²SCAN", "starting_structure": "a calculated one from the Materials Project"}, "values": {"mean_charges_e": {"Sm": 1.52, "Ni": -0.89, "Si": -0.31}, "charges_of_unlike_sites_e": {"Si1": -0.71, "Si2": 0.08}, "mean_basin_volumes_Å3": {"Sm": 17.5, "Ni": 14.7, "Si": 17.3}}, "ground_state": {"method": "r²SCAN", "program": "our DFT code", "energy_above_hull_meV_per_atom": 0, "magnetic_order_without_4f_moments": "none"}, "run_times": {"this_property": ["Our DFT code, r²SCAN single point with Bader charges (8 atoms, 630 k-points): 35 s on 4 vCPUs (AMD EPYC)."]}}